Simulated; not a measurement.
{"film": "amorphous InGaZnO₄", "guest": "Ru", "method": "Plane-wave PAW DFT in our DFT code, at Γ, in fixed periodic cells with one added atom of the guest. Many starts were proposed by a learned potential, and r²SCAN found every structure here, with a cutoff of 330 eV, coarse grids and a held total spin. Energies are single points at those structures, with a free spin and the program's search for lower electronic states, in r²SCAN, r²SCAN+rVV10 and PBEsol at 570 eV, and in HSE06 and DD-PBE0 at 510 eV. (The cutoffs are smooth, and the program's warnings quote their upper ends, 10% higher.) Another method may prefer another site, spin or path than r²SCAN's. DD-PBE0 is PBE0 with 1/ε∞ of exact exchange, here 0.25. A full shell with a wide gap was tested for a magnetic state only in r²SCAN. There is no spin–orbit coupling, and no thermal or zero-point term. A cell's highest filled and lowest empty Kohn–Sham levels are given where they lie at the guest, shifted for its images, which can put them outside the gap.", "cells": "The film is modelled by 6 periodic cells, with no surface, which were chosen from 8 for a low energy and a wide gap. First the learned potential PET-MAD-S 1.6 quenched them from the melt at a median rate of about 60 K/ps, with springs to keep hot anions from pairing. r²SCAN, in an earlier build of our DFT code, then aged each by keeping whichever of over 100 local disturbances lowered it, and r²SCAN+rVV10 relaxed it to zero stress. This record uses 3 of them.", "check_against_measurements": "We found no measured energy of solution or charge level to check these against. Ten ions' bonds in silica, two silicate glasses and As₂Se₃ were a mean of 3.7% from those in X-ray absorption, and mostly too long, which missed our mark of 3%. The measured ions have compensating charges nearby, which these lack, and six are in a glass of another composition.", "known_errors": "Cells scatter by a median 0.14 eV, and in 10 trials another seed's first search moved the stablest energy by a mean of 0.15 eV (each about 6% of a typical one), and at worst by 0.65 eV. In cells four times as large, 9 energies at charge +1 moved by a mean of 0.02 eV (about 1%), 16 at +2 by 0.10 eV (2%), and 10 at higher charges by 0.25 eV (5%), and at worst by 0.53 eV. About a tenth of charged sites have a potential that is centred away from the guest, and can be further off. VASP's r²SCAN, at the same structures, differed from 21 energies of solution by a mean of 0.04 eV (1.5%). A search twice as hard found a site over 0.1 eV lower for 16 of 81 charges, and ended that much higher for 3. Real films have rarer and deeper sites, and other defects, than a few small cells do, and their density may differ.", "film_alone": {"atoms_in_a_cell": {"Ga": 15, "In": 15, "O": 60, "Zn": 15}, "density_g_per_cm3": 6.12, "r²SCAN_permittivity_at_Γ_as_a_median_of_three_cells": {"static": 12.6, "optical": 3.97}, "gap_at_Γ_eV": {"r²SCAN": 1.51, "r²SCAN+rVV10": 1.47, "PBEsol": 0.96, "HSE06": 2.66, "DD-PBE0": 3.38}}, "definitions": "An energy of solution is that of moving one atom from its own crystal (hcp Ru, relaxed in each semilocal method on a dense mesh), or from the vacuum, to the lowest site found in a cell. Any electrons go to or from the middle of that method's gap. A real contact sets another Fermi level, and each eV higher adds the charge × 1 eV, so a negative energy needn't mean that the metal dissolves. A charge is the whole cell's, and needn't be the guest's oxidation state. Its images are corrected by Kumagai and Oba's scheme. Charges from −1 to +4 were tried. A learned potential relaxed over 100 starts in a cell, in its voids and its bonds, and at each charge r²SCAN relaxed the lowest few and some others. In cell 1 r²SCAN also started from low sites found there for Mn, Ge and Sn. In cell 2 r²SCAN also started from low sites found there for Zr, Ti and Pt. In cell 3 r²SCAN also started from low sites found there for Mn, Pt and Sn. The guest replaces no atom, so a slow reaction with the film could end lower. A charge has values only if r²SCAN leaves no loose electron, hole or spin in the film in at least half of the cells, though the film's own bonds may take up or give a pair of electrons. A level under 0 or over the gap lies in a band. Two of the film's atoms count as bonded up to 0.33 Å over their covalent radii's sum, unless both are Si, Ge, B or P and they share two or more N, O or C neighbours. A bond is listed as broken or made only if their distance also changes by over 0.5 Å, and a metal's contacts with metals, Si or Ge aren't listed.", "stablest_charge_at_mid-gap": {"r²SCAN": "+4", "r²SCAN+rVV10": "+4", "PBEsol": "+4", "HSE06": "+4", "DD-PBE0": "+4"}, "its_mean_energy_of_solution_eV": {"from_its_crystal": {"r²SCAN": -1.17, "r²SCAN+rVV10": -1.35, "PBEsol": -1.15}, "from_the_free_atom": {"r²SCAN": -7.44, "r²SCAN+rVV10": -8.02, "PBEsol": -8.92, "HSE06": -7.74, "DD-PBE0": -7.84}}, "references'_moments_μB": {"the_free_atom": 4.0}, "methods_agree_on": {"the_sign_from_its_crystal": true, "the_sign_from_the_free_atom": true}, "by_charge": {"+4": {"mean_from_its_crystal_eV": {"r²SCAN": -1.17, "r²SCAN+rVV10": -1.35, "PBEsol": -1.15}, "mean_from_the_free_atom_eV": {"r²SCAN": -7.44, "r²SCAN+rVV10": -8.02, "PBEsol": -8.92, "HSE06": -7.74, "DD-PBE0": -7.84}, "r²SCAN_lowest_sites": {"cell 1": {"from_its_crystal_eV": -1.24, "charge_correction_in_that_eV": 1.75, "film's_bonds_changed": {"broken": {"Ga–O": 5, "In–O": 8, "Zn–O": 11}, "made": {"Ga–O": 6, "In–O": 10, "Zn–O": 10}}, "neighbours_Å": "O 1.88, O 1.95, O 1.96, O 2.03, O 2.15, O 2.19", "guest's_Bader_charge_e": 1.82, "cell's_moment_μB": 2.0, "guest's_Hirshfeld_moment_μB": 1.42, "highest_filled_level": {"over_the_film's_valence_edge_eV": -0.08, "share_on_the_guest": 0.65}, "atoms_within_3.6_Å_of_the_guest_xyz": "O -0.48 1.19 1.37; O 0.46 -1.34 1.34; O 0.44 -1.41 -1.29; O 1.89 0.64 -0.38; O -1.82 -1.11 0.26; O -0.47 1.76 -1.22; In -1.59 -1.89 -1.75; Zn 1.38 2.07 -1.86; Ga -1.15 -2.31 1.75; Ga 2.83 -0.81 -1.09; In 0.42 -0.23 3.13; In -0.68 3.16 0.39; Zn -2.04 1.18 -2.28; Zn -3.25 0.24 0.50; Zn 0.81 -0.74 -3.12; O -1.17 -0.38 -3.20"}, "cell 2": {"from_its_crystal_eV": -0.98, "charge_correction_in_that_eV": 1.84, "film's_bonds_changed": {"broken": {"Ga–O": 1, "In–O": 1, "Zn–O": 3}, "made": {"In–O": 1, "Zn–O": 4}}, "neighbours_Å": "O 1.91, O 1.92, O 2.06, O 2.11, O 2.13, O 2.17", "guest's_Bader_charge_e": 1.88, "cell's_moment_μB": 2.0, "guest's_Hirshfeld_moment_μB": 1.47, "highest_filled_level": {"over_the_film's_valence_edge_eV": -0.58, "share_on_the_guest": 0.69}, "atoms_within_3.6_Å_of_the_guest_xyz": "O 0.40 0.01 1.87; O -0.12 0.08 -1.91; O 0.92 -1.85 0.03; O -1.70 -1.25 -0.03; O -1.03 1.86 -0.03; O 1.65 1.39 0.20; Ga 0.51 2.88 0.35; Zn -0.75 -2.83 -0.69; Ga 2.21 0.81 2.05; Zn 1.08 -2.34 1.88; In -1.35 1.92 -2.28; O -2.58 0.39 2.17; Zn -3.04 -0.61 -1.55; Ga -2.87 -1.26 1.47"}, "cell 3": {"from_its_crystal_eV": -1.3, "charge_correction_in_that_eV": 1.27, "film's_bonds_changed": {"broken": {"Ga–O": 4, "In–O": 6, "Zn–O": 7}, "made": {"Ga–O": 2, "In–O": 4, "Zn–O": 5}}, "neighbours_Å": "O 1.90, O 1.95, O 2.02, O 2.08, O 2.10, O 2.10", "guest's_Bader_charge_e": 1.89, "cell's_moment_μB": 2.0, "guest's_Hirshfeld_moment_μB": 1.5, "highest_filled_level": {"over_the_film's_valence_edge_eV": 0.25, "share_on_the_guest": 0.58}, "atoms_within_3.6_Å_of_the_guest_xyz": "O 0.71 1.63 0.67; O -0.51 -1.57 -1.05; O -0.97 1.07 -1.40; O 1.78 0.05 -1.08; O 0.93 -1.23 1.42; O -1.80 -0.36 1.01; Zn -2.50 -1.04 -0.69; In 0.32 -3.03 0.27; Zn -1.26 2.78 -0.46; In 2.89 -1.01 0.55; In 2.48 2.05 -0.64; Zn -0.14 -1.37 -2.99; Zn 0.20 2.65 2.15; O 2.26 -2.72 -0.53"}}}}, "charges_with_no_value": {"−1": "In r²SCAN an electron lies in the film, away from the guest, in most or all of the cells.", "0": "In r²SCAN an electron lies in the film, away from the guest, in most or all of the cells.", "+1": "In r²SCAN an electron lies in the film, away from the guest, in most or all of the cells.", "+2": "In r²SCAN an electron lies in the film, away from the guest, in most or all of the cells.", "+3": "In r²SCAN an electron lies in the film, away from the guest, in most or all of the cells."}, "notes_on_the_results": {"doubts": ["The search found the cell lower at mid-gap at charge +3, which has no value."]}, "run_times": ["the guest's starting places, by geometry alone, 3 runs: 7 s each on 4 vCPUs (AMD EPYC).", "relaxations with a learned potential, and not DFT, 36 runs (106 atoms): 3 to 26 s each on one shared H100.", "relaxations at each charge, in r²SCAN at the searches' cutoff, in our DFT code, 3 runs (106 atoms): 223 to 375 s each on one H200.", "relaxations at each charge, in r²SCAN at the searches' cutoff, in our DFT code, 6 runs (106 atoms): 138 to 1,233 s each on 4 vCPUs (AMD EPYC, AMD EPYC 9755).", "relaxations of the film with the guest taken out, in r²SCAN at the searches' cutoff, in our DFT code, 4 runs (105 atoms): 94 to 331 s each on 4 vCPUs (AMD EPYC, AMD EPYC 9755).", "single points in r²SCAN, with the search for lower states, in our DFT code, 4 runs (105 atoms): 47 to 107 s each on 8 vCPUs (AMD EPYC, AMD EPYC 9755).", "single points in r²SCAN, then r²SCAN+rVV10, then PBEsol, with the search for lower states, in our DFT code, 6 runs (105 to 106 atoms): 70 to 346 s each on 8 vCPUs (AMD EPYC, AMD EPYC 9755, Intel Xeon).", "single points in HSE06, then DD-PBE0, with the search for lower states, in our DFT code, 5 runs (105 to 106 atoms): 19 to 54 s each on one H200.", "single points in HSE06, then DD-PBE0, with the search for lower states, in our DFT code (106 atoms): 42 s on one H100.", "the free atom in r²SCAN, in our DFT code (1 atoms): 29 s on 8 vCPUs (AMD EPYC).", "the free atom in r²SCAN+rVV10, in our DFT code (1 atoms): 34 s on 8 vCPUs (AMD EPYC).", "the free atom in PBEsol, in our DFT code (1 atoms): 9 s on 8 vCPUs (AMD EPYC).", "the free atom in HSE06, in our DFT code (1 atoms): 70 s on 8 vCPUs (AMD EPYC).", "the free atom in DD-PBE0, in our DFT code (1 atoms): 99 s on 8 vCPUs (AMD EPYC).", "the guest's own crystal, relaxed in r²SCAN, in our DFT code (2 atoms): 16 s on 8 vCPUs (AMD EPYC).", "the guest's own crystal, relaxed in r²SCAN+rVV10, in our DFT code (2 atoms): 17 s on 8 vCPUs (AMD EPYC).", "the guest's own crystal, relaxed in PBEsol, in our DFT code (2 atoms): 9 s on 8 vCPUs (AMD EPYC)."]}